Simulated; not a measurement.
{"formula": "Bi4Ge3O12", "space_group": "I-43d", "property": "an insulator's quasiparticle gap, with spin–orbit coupling", "method": {"name": "G₀W₀ with spin–orbit coupling, starting from the crystal as relaxed in r²SCAN", "program": "dft", "run_in": "G₀W₀ with spin–orbit coupling", "as_run": ["G₀W₀ from r²SCAN, by the DFT code, on the structure that r²SCAN relaxed in the DFT code, with the screening's full dependence on frequency and without phonons. Each band edge is then moved as spin–orbit coupling moves it in r²SCAN."], "by_quantity": ["band gap, least direct gap: G₀W₀ from r²SCAN, plus r²SCAN's shift by spin–orbit coupling"], "in_general": "One step of many-body perturbation theory corrects the band edges, usually r²SCAN's. With elements beyond Ni, each then moves as spin–orbit coupling moves it in r²SCAN. Excitons and phonons are left out. On 23 heavy-atom crystals it missed measured gaps by 0.2 eV on average and 0.9 at worst, mostly too wide. Beyond those, CsF's was 0.8 too narrow. Copper's filled d levels make gaps about 1 eV too narrow, probably partly because our basis is incomplete. The DFT code calculates the quasiparticle levels, and r²SCAN's with and without the coupling. Our own scripts extrapolate the first in plane waves and k-points, interpolate them onto the crystal's denser bands, and add the coupling's effect.", "caveats": ["No parameter was fitted to measurement, but r²SCAN is G₀W₀'s usual start here because it came nearest to measured gaps in tests, which may have included this crystal."]}, "notes": ["G₀W₀ from r²SCAN, by the DFT code, on the structure that r²SCAN relaxed in the DFT code, with the screening's full dependence on frequency and without phonons. Each band edge is then moved as spin–orbit coupling moves it in r²SCAN."], "values": {"band_gap_by_G₀W₀_plus_r²SCAN's_shift_by_spin–orbit_coupling_in_eV": 5.16, "least_direct_gap_by_G₀W₀_plus_r²SCAN's_shift_by_spin–orbit_coupling_in_eV": 5.21, "excess_of_the_least_direct_gap_over_the_band_gap_by_G₀W₀_plus_r²SCAN's_shift_by_spin–orbit_coupling_in_eV": 0.05}, "structure": {"cell": {"a": 10.543}, "sites": [["Bi", "16c", 0.0865, 0.0865, 0.0865], ["Ge", "12a", 0.375, 0, 0.25], ["O", "48e", 0.0383, 0.1238, 0.6804]], "relaxed_in": "r²SCAN", "starting_structure": "a measured one from the Crystallography Open Database"}, "notes_on_the_results": {"notes": ["Band gap in G₀W₀, with spin–orbit coupling: 5.16 eV, indirect, from H to a point near k = (0.79, 0.2, 0.2). At their nearest, the two edges' k-points lie 0.21 Å⁻¹ apart. The least direct gap is 5.21 eV, at a point near k = (0.73, 0.07, 0). Here k is in the reciprocal axes of the conventional cell. Without the coupling the band gap is 5.63 eV. The steps and the error that follow are of that gap.", "In r²SCAN, G₀W₀'s two edge states lie 4.19 eV apart. With bare exact exchange in place of r²SCAN's exchange and correlation they would lie 11.9 eV apart, so screening takes back 6.3 eV. The quasiparticles' weights Z are 0.78 at the top and 0.83 at the bottom.", "Convergence: 16 k-points, with the screening and the empty bands cut off at 100 eV, give an unconverged 5.30 eV. Extrapolating the mesh, from 8 and 16 points, changes that by 0.00 eV. Extrapolating the basis, by runs with harder PAW files and cutoffs of up to 260 eV on a coarser mesh, and by a remainder that is fitted to higher cutoffs in small cells, changes it by +0.33 eV. The numerical error is about ±0.08 eV, mostly from the basis."], "on_the_method": {"caveats": ["The numerical error is about ±0.08 eV, mostly from the basis."], "uncertainty_of_the_calculation": {"band gap": "0.08 eV"}}}, "run_times": {"this_calculation": ["G₀W₀@r²SCAN quasiparticle energies with their ground state, 4 runs (38 atoms): from 89 s (1 k-point, 1,638 bands, 105 eV screening cutoff) to 17 min (16 k-points, 1,505 bands, 100 eV screening cutoff) on 16 vCPUs (AMD EPYC), summing to 29 min.", "G₀W₀@r²SCAN quasiparticle energies with their ground state (38 atoms, 1 k-point, 1,505 bands, 100 eV screening cutoff): 3.7 min on 4 vCPUs (Intel Xeon).", "G₀W₀@r²SCAN quasiparticle energies with their ground state (38 atoms, 1 k-point, 5,784 bands, 260 eV screening cutoff): 12 min on 60 vCPUs (AMD EPYC).", "r²SCAN+SOC single point with band energies (38 atoms, 3×3×3 k-mesh, with a search for the band edges over many further k-points): 13 min on 16 vCPUs (AMD EPYC).", "r²SCAN single point with band energies (38 atoms, 3×3×3 k-mesh, bands at 3 k-points): 35 s on 4 vCPUs (Intel Xeon).", "Together these used 24 vCPU-hours."]}}